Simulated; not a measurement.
{"material": "ZrO2 with Mn on 6.25% of the cation sites and compensating vacancies on 3.12% of the O sites, stress-free", "series": ["ZrO2 with 2 X on cation sites and 2 anion vacancies, in a cell of 32 formula units, stress-free: the element X changes", "Fluorite oxides with 2 Mn on cation sites and 2 anion vacancies, in a cell of 32 formula units, stress-free: the host changes", "ZrO2 with n Mn on cation sites and n anion vacancies, in a cell of 32 formula units, stress-free: the number n changes"], "method": "Plane-wave PAW DFT in our DFT code, with static nuclei, in a neutral periodic cell of 32 formula units, Zr30Mn2O62. Structures were searched with the learned potential PET-MAD, which also proposed the steps, and relaxed on r²SCAN+rVV10's forces at the k-point (¼, ¼, ¼). Values in r²SCAN, PBEsol and LDA are each relaxed again in that functional, on its own lattice, and HSE06's are single points on the r²SCAN+rVV10 structures. Energies, gaps and charges are taken on four k-points that include Γ, after a search for lower electronic states, which also tries spin in the main method, and in the others if the gap is narrow. A gap is between the last filled and the first empty level there, a defect's included. The smooth cutoff is centred at 570 eV, or 510 eV in HSE06. The cell's edges are free and its angles held. The polar phase's long axis is a, its polar and spacer layers alternate along b, and its polar axis is c. Space groups are those of the pure oxides. The starting state was tested for a plateau by relaxing its atoms further, towards 0.001 eV/Å, and then its cell if they moved, and any fall of over 0.5 meV per formula unit was kept. The reversed states and any minimum on a route weren't tested so. The cations are in one fixed quasi-random arrangement. The moments of Mn start high and parallel, and there is no Hubbard U. The search for lower states seldom changes that order, though opposed moments can lie lower, and by unlike amounts in different structures. Coordinations are Hoppe's effective ones, with their weighted bond lengths. The dopants' and vacancies' sites aren't searched again in the reversed state, so it can differ in energy. Uniform reversal is a climbing elastic band on which the rows of anions along c are held in step, as is the ions' net shift along a and b. The atoms are otherwise free. A barrier is its top over the starting state. That top wasn't tested for a second unstable direction, so a lower way may lie beside it. The polarisation is half the charge that a reversal moves along c, by Berry phases. Those phases, and the images' and the reversed state's energies, are at (¼, ¼, ¼). The steepest slope is the field along c at which the band's own path would run downhill throughout. Nothing is relaxed in a field, so it only estimates the intrinsic coercive field. Real films switch by nuclei and moving walls, at lower fields. The free path holds no atoms, and its barrier depends on the cell's size. It was searched with PET-MAD, on which its way between the saddles rests. The other methods have only the saddle that is highest in the main one.", "known_errors": ["The checks against measurements give mean differences, for r²SCAN+rVV10 unless another method is named. Our marks were set beforehand. A value's is in brackets, and changes between compositions or stresses have to be within 50% of their size, with 80% going the right way.", "The polarisation by the tetragonal route, against spontaneous ones inferred from Y-doped HfO2 films: 12% off on 3 values (mark 20%). This met our marks.", "That polarisation, against √3 times the remanent one of (111) HfO2 films with Ce, Y or Zr: 2.1 times as large on 5 values (mark 20%); the changes are 46% off; 2 of 2 go the right way. This missed our marks. A remanent value counts only the part of a film that is polar and switches.", "The steepest slope of a uniform reversal's energy against its polarisation, on the route where it's least, against the coercive fields along c of (111) HfO2 films with Ce, Y or Zr: 7.7 times as large on 5 values (mark 50%). This missed our marks. Films switch by nuclei and moving walls.", "Barriers have no measured values. Other dopants weren't checked, nor the effects of vacancies or strain.", "VASP's r²SCAN+rVV10 differs by 4% on 22 barriers (of 74 meV per formula unit on average).", "In undoped crystals, on 24 barriers (of 106 meV per formula unit on average), the differences from the RPA are 5% for r²SCAN+rVV10, 7% for r²SCAN, 5% for PBEsol, 9% for LDA and 12% for HSE06.", "The free path is searched twice, the second time harder, and the lower sound one is kept. ", "Our DFT code warns that the Berry phases' mesh is coarse, but 2×2×4 k-points changed 15 polarisations by 0.3% at most.", "Another quasi-random arrangement of the dopants changed 48 uniform barriers by 11% on average, and 37 meV per formula unit at most."], "doubts": ["Some of these results are doubtful; see the notes after them."], "starting_state": {"r²SCAN+rVV10": {"a_b_c_A": [5.259, 5.054, 5.109], "volume_per_cation_site_A3": 33.95, "by_element": {"Mn": {"coordination": 5.5, "bond_A": 2.165, "bader_charge_e": 1.5}, "Zr": {"coordination": 6.6, "bond_A": 2.139, "bader_charge_e": 2.68}, "O": {"coordination": 3.4, "bond_A": 2.139, "bader_charge_e": -1.35}}, "mean_anion_shifts_from_fluorite_A": {"tetragonal_along_a": 0.339, "polar_along_c": 0.266, "antipolar_along_c": 0.268}, "moment_muB": 10.0}, "gap_eV": {"r²SCAN+rVV10": 2.01, "HSE06": 3.5}}, "uniform_reversal": {"by the tetragonal structure": {"motion": "The threefold oxygens go back through their fluorite sites, and the same layers end polar.", "barrier_meV_per_formula_unit": {"r²SCAN+rVV10": 27.9, "r²SCAN": 28.0, "PBEsol": 27.0, "HSE06": 26.6}, "polarisation_uC_per_cm2": {"r²SCAN+rVV10": 45.2, "r²SCAN": 43.4, "PBEsol": 45.9, "LDA": 47.5}, "steepest_slope_as_a_field_there_and_back_MV_per_cm": {"r²SCAN+rVV10": [7.7, 3.8], "r²SCAN": [7.7, 4.3], "PBEsol": [8.0, 4.1], "LDA": [7.2, 6.0]}, "reversed_state's_energy_meV_per_formula_unit": {"r²SCAN+rVV10": 18.5, "r²SCAN": 17.9, "PBEsol": 16.6}, "r²SCAN+rVV10": {"band": "It began as a straight one by the undistorted tetragonal structure, since a band by way of the relaxed tetragonal minimum was higher.", "anions'_mean_travel_against_the_cations_A": 0.502, "effective_charge_of_an_anion_over_that_travel_e": -1.97, "images": {"charge_switched_uC_per_cm2": [0.0, 5.9, 11.7, 17.8, 24.5, 33.8, 43.6, 53.4, 63.2, 72.6, 78.5, 84.3, 90.4], "energy_meV_per_formula_unit": [0.0, 4.2, 13.2, 21.5, 24.7, 20.6, 13.7, 15.6, 23.9, 27.9, 26.2, 21.7, 18.5], "largest_force_left_eV_per_A": 0.06}}, "top": {"r²SCAN+rVV10": {"a_b_c_A": [5.232, 5.086, 5.098], "volume_per_cation_site_A3": 33.92, "by_element": {"Mn": {"coordination": 5.6, "bond_A": 2.157, "bader_charge_e": 1.53}, "Zr": {"coordination": 6.4, "bond_A": 2.137, "bader_charge_e": 2.69}, "O": {"coordination": 3.3, "bond_A": 2.138, "bader_charge_e": -1.35}}, "mean_anion_shifts_from_fluorite_A": {"tetragonal_along_a": 0.287, "polar_along_c": -0.133, "antipolar_along_c": -0.118}, "moment_muB": 10.0}, "gap_eV": {"r²SCAN+rVV10": 2.16, "HSE06": 3.7}}}, "with the layers changing roles": {"motion": "The spacer layers turn polar as the polar ones turn into spacers. Halfway is the Pbcn structure, or the tetragonal one where the antipolar shift vanishes.", "barrier_meV_per_formula_unit": {"r²SCAN+rVV10": 48.3, "r²SCAN": 46.8, "PBEsol": 47.7, "HSE06": 45.8}, "polarisation_uC_per_cm2": {"r²SCAN+rVV10": 47.6, "r²SCAN": 45.2, "PBEsol": 47.9, "LDA": 49.7}, "steepest_slope_as_a_field_there_and_back_MV_per_cm": {"r²SCAN+rVV10": [7.9, 3.6], "r²SCAN": [7.8, 3.2], "PBEsol": [7.9, 3.2], "LDA": [10.5, 5.8]}, "reversed_state's_energy_meV_per_formula_unit": {"r²SCAN+rVV10": 38.9, "r²SCAN": 38.8, "PBEsol": 39.5, "LDA": 41.2}, "antipolar_shift_near_halfway_A": {"r²SCAN+rVV10": 0.01, "r²SCAN": 0.01, "PBEsol": 0.0, "LDA": 0.01}, "r²SCAN+rVV10": {"anions'_mean_travel_against_the_cations_A": 0.526, "effective_charge_of_an_anion_over_that_travel_e": -1.98, "images": {"charge_switched_uC_per_cm2": [0.0, 3.6, 7.2, 11.0, 14.8, 19.4, 24.0, 29.0, 34.1, 39.7, 47.1, 53.5, 59.0, 64.3, 69.3, 74.0, 77.1, 82.9, 87.1, 91.1, 95.1], "energy_meV_per_formula_unit": [0.0, 1.8, 6.3, 12.4, 18.6, 23.2, 25.1, 24.1, 20.8, 16.7, 14.7, 21.0, 29.9, 38.5, 44.8, 48.0, 48.4, 46.1, 43.0, 40.3, 38.9], "largest_force_left_eV_per_A": 0.07}}, "top": {"r²SCAN+rVV10": {"a_b_c_A": [5.237, 5.101, 5.097], "volume_per_cation_site_A3": 34.04, "by_element": {"Mn": {"coordination": 5.4, "bond_A": 2.161, "bader_charge_e": 1.52}, "Zr": {"coordination": 6.3, "bond_A": 2.132, "bader_charge_e": 2.69}, "O": {"coordination": 3.3, "bond_A": 2.136, "bader_charge_e": -1.35}}, "mean_anion_shifts_from_fluorite_A": {"tetragonal_along_a": 0.305, "polar_along_c": -0.156, "antipolar_along_c": 0.154}, "moment_muB": 10.0}, "gap_eV": {"r²SCAN+rVV10": 2.27, "HSE06": 3.77}}}, "across the cation planes": {"motion": "The threefold oxygens go on through a plane of cations, by the Pbcm structure. That moves charge the opposite way to the other two routes.", "barrier_meV_per_formula_unit": {"r²SCAN+rVV10": 121.4, "r²SCAN": 131.2, "PBEsol": 122.4, "LDA": 119.9, "HSE06": 150.0}, "polarisation_uC_per_cm2": {"r²SCAN+rVV10": 63.8, "r²SCAN": 65.1, "PBEsol": 64.2, "LDA": 64.4}, "steepest_slope_as_a_field_there_and_back_MV_per_cm": {"r²SCAN+rVV10": [13.8, 13.8], "r²SCAN": [14.6, 14.6], "PBEsol": [14.1, 14.1], "LDA": [14.0, 14.0]}, "reversed_state's_energy_meV_per_formula_unit": {"r²SCAN+rVV10": 0.1, "r²SCAN": 0.1, "PBEsol": 0.2, "LDA": 0.2}, "r²SCAN+rVV10": {"anions'_mean_travel_against_the_cations_A": 0.705, "effective_charge_of_an_anion_over_that_travel_e": -1.98, "images": {"charge_switched_uC_per_cm2": [0.0, 7.9, 18.4, 31.5, 46.7, 63.8, 80.8, 96.1, 109.1, 119.6, 127.6], "energy_meV_per_formula_unit": [0.0, 7.0, 30.2, 67.8, 105.1, 121.4, 105.1, 67.8, 30.3, 7.2, 0.1], "largest_force_left_eV_per_A": 0.07}}, "top": {"r²SCAN+rVV10": {"a_b_c_A": [5.283, 5.009, 5.031], "volume_per_cation_site_A3": 33.29, "by_element": {"Mn": {"coordination": 4.8, "bond_A": 2.099, "bader_charge_e": 1.48}, "Zr": {"coordination": 6.1, "bond_A": 2.124, "bader_charge_e": 2.67}, "O": {"coordination": 3.1, "bond_A": 2.112, "bader_charge_e": -1.34}}, "mean_anion_shifts_from_fluorite_A": {"tetragonal_along_a": 0.341, "polar_along_c": 0.609, "antipolar_along_c": 0.609}, "moment_muB": 10.0}, "gap_eV": {"r²SCAN+rVV10": 2.11, "HSE06": 3.62}}}}, "easiest_uniform_route": {"r²SCAN+rVV10": "by the tetragonal structure", "r²SCAN": "by the tetragonal structure", "PBEsol": "by the tetragonal structure", "HSE06": "by the tetragonal structure"}, "lowest_free_path_found": {"search": "PET-MAD relaxed 14 paths, towards 3 reversed states. The one that was kept, by its r²SCAN+rVV10 top, began as the route by the tetragonal structure, taken as a moving front. It has 2 high summits in PET-MAD, of which r²SCAN+rVV10 refined 2.", "barrier_meV_per_formula_unit": {"r²SCAN+rVV10": 24.6, "r²SCAN": 24.5, "PBEsol": 23.4, "LDA": 19.9, "HSE06": 23.5}, "note": "Its rows of oxygen are in step at its top, as at a saddle of uniform reversal, though a single atom can lead the motion there. That top is lower than the bands above found.", "r²SCAN+rVV10": {"barrier_eV_per_cell": 0.79, "rows_of_oxygen_at_the_top": {"under a fifth of the way": 0, "on their way": 2, "over four fifths of the way": 6}}, "top": {"r²SCAN+rVV10": {"a_b_c_A": [5.232, 5.085, 5.099], "volume_per_cation_site_A3": 33.91, "by_element": {"Mn": {"coordination": 5.6, "bond_A": 2.156, "bader_charge_e": 1.52}, "Zr": {"coordination": 6.4, "bond_A": 2.138, "bader_charge_e": 2.69}, "O": {"coordination": 3.3, "bond_A": 2.14, "bader_charge_e": -1.35}}, "mean_anion_shifts_from_fluorite_A": {"tetragonal_along_a": 0.289, "polar_along_c": -0.142, "antipolar_along_c": -0.127}, "moment_muB": 10.0}, "gap_eV": {"r²SCAN+rVV10": 2.18, "HSE06": 3.71}}}, "changes": {"from": "ZrO2, stress-free", "the barrier to uniform reversal by the tetragonal structure, in meV per formula unit": {"r²SCAN+rVV10": -14.3, "r²SCAN": -12.8, "PBEsol": -14.5, "HSE06": -14.5, "methods_agree_on_the_sign": "yes"}, "the barrier to uniform reversal with the layers changing roles, in meV per formula unit": "Not compared, as the two cases' bands pass by different structures halfway.", "the barrier to uniform reversal across the cation planes, in meV per formula unit": {"r²SCAN+rVV10": -7.7, "r²SCAN": -11.2, "PBEsol": -12.4, "LDA": -10.8, "HSE06": -13.8, "methods_agree_on_the_sign": "yes"}, "the barrier on the lowest free path found, in meV per formula unit": {"r²SCAN+rVV10": -17.6, "r²SCAN": -16.3, "PBEsol": -18.2, "LDA": -18.4, "HSE06": -17.4, "methods_agree_on_the_sign": "yes"}, "the polarisation that reverses by the tetragonal structure, in μC/cm²": {"r²SCAN+rVV10": -8.5, "r²SCAN": -8.3, "PBEsol": -8.6, "LDA": -8.9, "methods_agree_on_the_sign": "yes"}, "the polarisation that reverses across the cation planes, in μC/cm²": {"r²SCAN+rVV10": -2.7, "r²SCAN": -2.7, "PBEsol": -2.0, "LDA": -1.7, "methods_agree_on_the_sign": "yes"}}, "r²SCAN+rVV10_structure_at_the_top_by_the_tetragonal_structure": {"cell_A": [[10.464, 0.0, 0.0], [0.0, 10.172, 0.0], [0.0, 0.0, 10.196]], "fractional_positions": {"Mn": "0.9894 0.0117 0.0432; 0.2518 0.5132 0.2886", "Zr": "0.9942 0.0055 0.5308; 0.0116 0.2430 0.2767; 0.0046 0.2450 0.7814; 0.9904 0.5082 0.0338; 0.9966 0.4929 0.5131; 0.0130 0.7486 0.2763; 0.0244 0.7302 0.7644; 0.2573 0.0061 0.2770; 0.2568 0.9952 0.7718; 0.2240 0.2270 0.0145; 0.2359 0.2512 0.5275; 0.2649 0.5043 0.7854; 0.2352 0.7424 0.0345; 0.2461 0.7433 0.5238; 0.4856 0.0109 0.0268; 0.4903 0.0096 0.5249; 0.5052 0.2462 0.2808; 0.5001 0.2571 0.7731; 0.5037 0.5195 0.0186; 0.4905 0.5045 0.5161; 0.5079 0.7443 0.2764; 0.5152 0.7531 0.7678; 0.7599 0.0100 0.2744; 0.7463 0.0180 0.7650; 0.7343 0.2459 0.0258; 0.7427 0.2538 0.5212; 0.7563 0.5088 0.2770; 0.7667 0.5138 0.7760; 0.7418 0.7536 0.0321; 0.7544 0.7531 0.5243", "O": "0.1362 0.1146 0.1559; 0.1076 0.1153 0.4012; 0.1425 0.1147 0.6502; 0.1009 0.1099 0.9022; 0.0897 0.3559 0.1212; 0.1480 0.3674 0.3888; 0.0796 0.3548 0.6284; 0.1638 0.3502 0.8689; 0.1376 0.6103 0.1499; 0.1056 0.6259 0.4066; 0.1524 0.6148 0.6523; 0.1146 0.6047 0.8986; 0.0873 0.8538 0.1271; 0.1692 0.8623 0.3780; 0.0976 0.8617 0.6281; 0.1613 0.8499 0.8726; 0.3814 0.1549 0.1435; 0.3555 0.1385 0.3997; 0.3920 0.1331 0.6494; 0.3485 0.1283 0.8945; 0.4046 0.3929 0.3694; 0.3374 0.3861 0.6354; 0.4035 0.3872 0.8998; 0.3914 0.6242 0.1471; 0.3664 0.6467 0.4019; 0.4028 0.6288 0.6522; 0.3645 0.6402 0.8990; 0.3322 0.8992 0.1188; 0.4218 0.9026 0.3660; 0.3477 0.8849 0.6245; 0.4256 0.8978 0.8678; 0.6330 0.1150 0.1489; 0.6096 0.1166 0.3990; 0.6381 0.1306 0.6470; 0.5970 0.1272 0.8977; 0.5648 0.3606 0.1237; 0.6563 0.3621 0.3733; 0.5821 0.3661 0.6235; 0.6604 0.3719 0.8741; 0.6415 0.6192 0.1497; 0.6104 0.6163 0.3988; 0.6554 0.6293 0.6488; 0.6165 0.6274 0.8965; 0.5787 0.8573 0.1181; 0.6697 0.8560 0.3703; 0.6012 0.8761 0.6275; 0.6857 0.8681 0.8756; 0.8779 0.1549 0.1548; 0.8587 0.1309 0.4037; 0.8905 0.1352 0.6479; 0.8480 0.1330 0.8949; 0.8227 0.4069 0.1122; 0.9021 0.3857 0.3704; 0.8313 0.3952 0.6231; 0.9171 0.4017 0.8718; 0.8896 0.6417 0.1511; 0.8577 0.6313 0.3991; 0.9056 0.6282 0.6428; 0.8695 0.6598 0.8945; 0.8343 0.9028 0.1174; 0.9131 0.8882 0.3835; 0.8537 0.8847 0.6497"}}, "notes_on_the_results": {"doubts": ["The free path reaches the same state as the route by the tetragonal structure over a lower top whose rows are also in step, so that band's barrier may be only an upper bound. The rest of the free path needn't be uniform, though."]}, "run_times": ["tighter r²SCAN+rVV10 relaxations of the phases in our DFT code, 12 runs (94 atoms): 74 to 623 s each on 8 vCPUs (AMD EPYC, Intel Xeon).", "one route's r²SCAN+rVV10 relaxations and elastic bands in our DFT code, with starts and steps from PET-MAD, 4 runs (94 atoms): 1,203 to 3,931 s each on 8 vCPUs (AMD EPYC).", "a search for paths with PET-MAD, and its r²SCAN+rVV10 saddles in our DFT code, 2 runs (94 atoms): 1,433 to 2,739 s each on 16 vCPUs (AMD EPYC, Intel Xeon).", "r²SCAN+rVV10 single points in our DFT code, with a search for lower electronic states and Bader charges (94 atoms): 939 s on 16 vCPUs (AMD EPYC).", "the phases, bands and saddle relaxed again in r²SCAN, in our DFT code, with steps from PET-MAD (94 atoms): 2,786 s on 8 vCPUs (AMD EPYC).", "tighter r²SCAN relaxations of the phases in our DFT code (94 atoms): 261 s on 8 vCPUs (AMD EPYC).", "r²SCAN single points in our DFT code, with a search for lower electronic states (94 atoms): 2,084 s on 16 vCPUs (AMD EPYC 9755).", "the phases, bands and saddle relaxed again in PBEsol, in our DFT code, with steps from PET-MAD (94 atoms): 1,658 s on 8 vCPUs (AMD EPYC).", "tighter PBEsol relaxations of the phases in our DFT code (94 atoms): 221 s on 8 vCPUs (AMD EPYC).", "PBEsol single points in our DFT code, with a search for lower electronic states (94 atoms): 334 s on 16 vCPUs (AMD EPYC).", "the phases, bands and saddle relaxed again in LDA, in our DFT code, with steps from PET-MAD (94 atoms): 2,047 s on 8 vCPUs (AMD EPYC).", "tighter LDA relaxations of the phases in our DFT code (94 atoms): 239 s on 8 vCPUs (AMD EPYC).", "LDA single points in our DFT code, with a search for lower electronic states (94 atoms): 737 s on 16 vCPUs (AMD EPYC 9755).", "HSE06 single points in our DFT code, with a search for lower electronic states (94 atoms): 147 s on one H100.", "r²SCAN+rVV10 single points in our DFT code, with a search for lower electronic states and Berry phases (94 atoms): 7,358 s on 16 vCPUs (AMD EPYC 9755).", "r²SCAN single points in our DFT code, with a search for lower electronic states and Berry phases (94 atoms): 6,908 s on 16 vCPUs (Intel Xeon).", "PBEsol single points in our DFT code, with a search for lower electronic states and Berry phases (94 atoms): 1,065 s on 16 vCPUs (AMD EPYC).", "LDA single points in our DFT code, with a search for lower electronic states and Berry phases (94 atoms): 824 s on 16 vCPUs (AMD EPYC 9R45).", "r²SCAN+rVV10 single points in our DFT code, with a search for lower electronic states, 2 runs (94 atoms): 267 to 329 s each on 16 vCPUs (AMD EPYC)."]}